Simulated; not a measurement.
{"formula": "Ti6PtGa", "space_group": "Pm-3", "property": "magnetic ordering temperature, exchange couplings and magnons", "method": {"name": "r²SCAN linear response, with a classical Monte Carlo", "program": "The DFT code and UppASD 6.0.2"}, "notes": ["The spins are turned slightly, with all the electrons free to relax, and the energy is mapped on E = −Σ J e·e over pairs of unit vectors, so a positive J favours parallel spins.", "The model leaves out anisotropy, which can hold a collinear order against a small gain.", "The Curie–Weiss temperature is much rougher than an ordering temperature, and can have the wrong sign where couplings compete.", "A coupling's neighbours are the number of such pairs that an atom of its first site has, on average.", "The values leave out spin–orbit coupling."], "caution": "Some of these results are doubtful; see the notes after them.", "values": {"curie_temperature_K": null, "mean_field_temperature_K": null, "curie_weiss_temperature_K": 3.3, "model_keeps_the_order": false, "magnon_bandwidth_meV": null, "mean_spins_with_what_they_induce_μB": {"Ti": 0.12}, "chief_couplings": [{"pair": "Ti–Ti", "distance_Å": 2.47, "neighbours": 1, "J_meV": 0.19}, {"pair": "Ti–Ti", "distance_Å": 2.57, "neighbours": 1, "J_meV": 0.0}, {"pair": "Ti–Ti", "distance_Å": 3.09, "neighbours": 8, "J_meV": -0.05}, {"pair": "Ti–Ti", "distance_Å": 4.69, "neighbours": 8, "J_meV": 0.09}, {"pair": "Ti–Ti", "distance_Å": 4.74, "neighbours": 8, "J_meV": 0.06}, {"pair": "Ti–Ti", "distance_Å": 5.04, "neighbours": 2, "J_meV": -0.68}, {"pair": "Ti–Ti", "distance_Å": 5.04, "neighbours": 4, "J_meV": 0.02}, {"pair": "Ti–Ti", "distance_Å": 5.61, "neighbours": 4, "J_meV": 0.06}, {"pair": "Ti–Ti", "distance_Å": 7.61, "neighbours": 1, "J_meV": 0.32}]}, "structure": {"cell": {"a": 5.04}, "sites": [["Ti", "6f", 0.2451, 0, 0.5], ["Pt", "1a", 0, 0, 0], ["Ga", "1b", 0.5, 0.5, 0.5]], "relaxed_in": "r²SCAN", "starting_structure": "a calculated one from the Open Quantum Materials Database"}, "ground_state": {"method": "r²SCAN", "program": "dft", "energy_above_hull_meV_per_atom": 10, "magnetic_order": "ferromagnetic", "kind_of_order_is_decided_in_this_method": false}, "notes_on_the_results": {"notes": ["No d or f shell in it has a moment of over 0.25 μB, so the model takes the atoms with the largest moments for its spins. Such moments needn't act as rigid spins, so its temperatures may be far off.", "In this calculation it is a metal.", "All of one atom's couplings add up to: Ti +0.85 meV. The model fades them out between 12 and 24 Å, and each sum is of the faded ones, though the chief couplings are given whole. Couplings that aren't listed change these sums markedly.", "Cooled in UppASD, the model ends in a spiral or canted state, 0.86 meV per spin below this order. That gain is 66.8% of the cooled state's energy. In that state the Ti–Ti pairs at 3.09 Å that are parallel in this order have a mean cosine of −0.38, and the Ti–Ti pairs at 5.04 Å that are parallel in this order have a mean cosine of −0.30.", "In a classical Monte Carlo (UppASD) the cooled state orders at 5.6 K, against 10 K in mean field. Since that state isn't the collinear order that was calculated, neither of its temperatures is given as a value. Couplings from small turns may not hold so far from the calculated order, so they suggest only that turning some spins would lower it. Moments this small change their size as they turn, which the model leaves out, so the temperatures may be wrong by a factor of two or more.", "The response is on a k-mesh of 686 points, with a smearing of 0.1 eV.", "A metal's distant couplings converge slowly. In our test on 142 metals of up to 16 atoms, by the force theorem, a k-mesh 1.5 times as fine, with the couplings faded out by 36 Å, changed the mean-field temperature by a median 1%. It changed those stiffnesses and magnon speeds that we would give as values by a median 3%, and one in ten by over 14%, and it reversed the order's stability against small turns in 9 of the metals.", "The remaining notes are on the crystal's structure and ground state.", "The magnetic order is undecided, since the lowest states are too close to rank with confidence. DFT often gives a metal weak moments that the real one lacks, so this one's may not be real."]}, "run_times": {"this_property": ["r²SCAN single point (8 atoms, 108 k-points, spin-polarised, light settings): 8 s on 4 vCPUs (AMD EPYC).", "r²SCAN single point with exchange couplings (8 atoms, 686 k-points, spin-polarised): 20 min on 8 vCPUs (Intel Xeon).", "UppASD, classical Heisenberg Monte Carlo temperature scan with the model's ground state (6 spins and 8,154 couplings per cell, supercells of some thousands of spins): 8.3 min on 4 vCPUs (AMD EPYC).", "Together these used 3.2 vCPU-hours."]}}